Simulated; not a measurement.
{"formula": "La2Rh3AgSn4", "space_group": "P-4m2", "property": "Bader charges", "method": {"name": "r²SCAN, with Bader's analysis of the density", "program": "our DFT code", "known_error": "In our tests on over 100 crystals, our DFT code's and VASP's mean charges of an element differed by 0.01 e in the median, and by about 0.3 e at most, in perchlorates, where our DFT code's match a calculation with all the electrons."}, "notes": ["Sites are numbered by element in the order of the structure's list, and are given only where an element's atoms differ by 0.05 e or more.", "A Bader charge is not an oxidation state: in a salt it's usually smaller, and in an alloy it also counts how the atoms share the space.", "Our own script averages the atoms' charges, and gives any maximum of the density on a bond between two like atoms of a non-metal or metalloid to those atoms.", "Electrons between the atoms, as in an electride, count as an atom's unless the density has a maximum there.", "The values leave out spin–orbit coupling."], "structure": {"cell": {"a": 4.595, "c": 10.652}, "sites": [["La", "2g", 0, 0.5, 0.2521], ["Rh", "1a", 0, 0, 0], ["Rh", "2g", 0, 0.5, 0.6245], ["Ag", "1b", 0.5, 0.5, 0], ["Sn", "1c", 0.5, 0.5, 0.5], ["Sn", "1d", 0, 0, 0.5], ["Sn", "2g", 0, 0.5, 0.8661]], "relaxed_in": "r²SCAN", "starting_structure": "a calculated one from the Alexandria database"}, "values": {"mean_charges_e": {"La": 1.59, "Rh": -1.07, "Ag": -0.46, "Sn": 0.12}, "charges_of_unlike_sites_e": {"Rh1": -0.88, "Rh2": -1.17, "Sn1": 0.22, "Sn2": 0.21, "Sn3": 0.03}, "mean_basin_volumes_Å3": {"La": 23.2, "Rh": 23.2, "Ag": 21.0, "Sn": 22.0}}, "ground_state": {"method": "r²SCAN", "program": "our DFT code", "energy_above_hull_meV_per_atom": 39, "magnetic_order": "none"}, "run_times": {"this_property": ["Our DFT code, r²SCAN single point with Bader charges (10 atoms, 384 k-points): 45 s on 4 vCPUs (AMD EPYC)."]}}